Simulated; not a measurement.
{"formula": "C20H44N4NiO4P2S4", "space_group": "P-1", "property": "relaxed structure and formation energy", "method": {"name": "r²SCAN+rVV10", "program": "dft", "known_error": "On molecular and organic crystals with hydrogen in our tests, none with a Hubbard U, it put 14 formation energies 0.1 eV per atom below their measured enthalpies, and made volumes 5% too small, on average. Its competing phases and elements may have used any of our builds. Put on one zero, their energies agreed within 0.13 meV per atom in nine of ten, but about one magnetic run in fifty ended in another state."}, "notes": ["The hull is built from a list of measured and predicted phases of these elements, in the same method. Most of those were relaxed by a learned potential and then loosely by DFT, which in a few left the potential's cell as it was.", "In our tests the cohesive energies of 22 transition metals missed by 0.4 eV per atom on average, and a compound carries its elements' errors in proportion.", "The formation energy leaves out zero-point energy, which matters with so much hydrogen, and in our tests those of compounds rich in N–H bonds lay 0.06 to 0.19 eV per atom below their measured enthalpies.", "The cohesive energy is relative to free atoms, and not to free molecules.", "An organic compound can lie far above the hull and still keep, since its bonds change only over high barriers.", "The groups are judged by their atoms' distances, and leave out bonds to metals.", "A label such as N1 counts that element's sites, in the structure's order.", "Our list of phases has no other structure of this formula, so none was compared."], "caution": "Some of these results are doubtful; see the notes after them.", "structure": {"cell": {"a": 8.687, "b": 9.733, "c": 10.419, "alpha": 102.92, "beta": 107.66, "gamma": 102.82}, "sites": [["N", "2i", 0.2023, 0.007, 0.1425], ["N", "2i", 0.2526, 0.8008, 0.2166], ["H", "2i", 0.0161, 0.8801, 0.5382], ["H", "2i", 0.0372, 0.3614, 0.7732], ["H", "2i", 0.0245, 0.0193, 0.3182], ["H", "2i", 0.0464, 0.825, 0.6926], ["H", "2i", 0.0326, 0.4855, 0.2523], ["H", "2i", 0.1338, 0.6617, 0.385], ["H", "2i", 0.1385, 0.5837, 0.0855], ["H", "2i", 0.1423, 0.4316, 0.4773], ["H", "2i", 0.2005, 0.3721, 0.6286], ["H", "2i", 0.2638, 0.6937, 0.9416], ["H", "2i", 0.2638, 0.6386, 0.768], ["H", "2i", 0.2994, 0.1827, 0.5066], ["H", "2i", 0.2692, 0.0747, 0.899], ["H", "2i", 0.3231, 0.4795, 0.2439], ["H", "2i", 0.3602, 0.87, 0.2995], ["H", "2i", 0.3596, 0.4601, 0.5741], ["H", "2i", 0.3722, 0.5663, 0.8976], ["H", "2i", 0.3437, 0.2609, 0.9037], ["H", "2i", 0.4206, 0.6565, 0.3731], ["H", "2i", 0.4477, 0.6249, 0.2075], ["H", "2i", 0.4485, 0.1323, 0.8536], ["H", "2i", 0.465, 0.8888, 0.9011], ["Ni", "1a", 0, 0, 0], ["C", "2i", 0.0337, 0.13, 0.3786], ["C", "2i", 0.0742, 0.605, 0.2708], ["C", "2i", 0.1643, 0.8625, 0.1328], ["C", "2i", 0.2006, 0.6417, 0.1997], ["C", "2i", 0.2152, 0.2331, 0.4452], ["C", "2i", 0.231, 0.3837, 0.5367], ["C", "2i", 0.3401, 0.6648, 0.88], ["C", "2i", 0.358, 0.5981, 0.2593], ["C", "2i", 0.3833, 0.1663, 0.9239], ["C", "2i", 0.5004, 0.2075, 0.0767], ["P", "2i", 0.3591, 0.1544, 0.2586], ["O", "2i", 0.2769, 0.2603, 0.3343], ["O", "2i", 0.4091, 0.2533, 0.1676], ["S", "2i", 0.025, 0.2324, 0.0086], ["S", "2i", 0.4539, 0.8894, 0.6167]], "relaxed_in": "r²SCAN+rVV10", "before_relaxation": {"source": "a measured one from the Crystallography Open Database", "space_group": "P-1", "cell": {"a": 8.817, "b": 9.812, "c": 10.791, "alpha": 103.54, "beta": 107.56, "gamma": 102.12}, "sites": [["N", "2i", 0.1994, 0.007, 0.1394], ["N", "2i", 0.2481, 0.8024, 0.2108], ["H", "2i", 0.0059, 0.8831, 0.5563], ["H", "2i", 0.022, 0.357, 0.7711], ["H", "2i", 0.0317, 0.036, 0.318], ["H", "2i", 0.0364, 0.8289, 0.6848], ["H", "2i", 0.0442, 0.514, 0.2612], ["H", "2i", 0.1286, 0.6741, 0.3651], ["H", "2i", 0.1397, 0.5893, 0.0995], ["H", "2i", 0.162, 0.4288, 0.4687], ["H", "2i", 0.1856, 0.372, 0.5954], ["H", "2i", 0.2758, 0.6977, 0.9186], ["H", "2i", 0.2805, 0.6576, 0.7706], ["H", "2i", 0.282, 0.1865, 0.4898], ["H", "2i", 0.2902, 0.1, 0.9122], ["H", "2i", 0.3178, 0.4983, 0.245], ["H", "2i", 0.328, 0.855, 0.27], ["H", "2i", 0.3414, 0.44, 0.5635], ["H", "2i", 0.3645, 0.5826, 0.8744], ["H", "2i", 0.3659, 0.2648, 0.9261], ["H", "2i", 0.409, 0.6577, 0.349], ["H", "2i", 0.4219, 0.6182, 0.2039], ["H", "2i", 0.4514, 0.1477, 0.88], ["H", "2i", 0.4781, 0.8836, 0.9046], ["Ni", "1a", 0, 0, 0], ["C", "2i", 0.0339, 0.1297, 0.3723], ["C", "2i", 0.0757, 0.6166, 0.2698], ["C", "2i", 0.1625, 0.8636, 0.1293], ["C", "2i", 0.1965, 0.646, 0.1972], ["C", "2i", 0.2094, 0.2312, 0.4351], ["C", "2i", 0.2261, 0.3817, 0.5238], ["C", "2i", 0.3413, 0.6718, 0.8653], ["C", "2i", 0.3503, 0.6009, 0.254], ["C", "2i", 0.3918, 0.1772, 0.9375], ["C", "2i", 0.4975, 0.2067, 0.0842], ["P", "2i", 0.3514, 0.1517, 0.255], ["O", "2i", 0.2675, 0.2559, 0.3265], ["O", "2i", 0.4044, 0.2509, 0.1706], ["S", "2i", 0.0214, 0.2314, 0.0091], ["S", "2i", 0.4686, 0.8936, 0.6226]]}}, "values": {"formation_energy_eV_per_atom": -0.299, "energy_above_hull_meV_per_atom": 119, "cohesive_energy_eV_per_atom": 4.25, "band_gap_eV": 1.86, "gap_is_direct": true, "least_direct_gap_eV": 1.86, "density_g_per_cm3": 1.4, "volume_Å3_per_atom": 9.84, "magnetic_order": "none", "covalent_groups_of_non_metals_per_formula_unit": {"C10H22N2O2PS2": 2}, "dimensions_of_bonding": 0, "is_polar": false, "nearest_neighbours_Å": {"N–H": 1.02, "H–C": 1.09, "N–C": 1.32, "C–O": 1.46, "P–O": 1.58, "C–S": 1.73, "N–Ni": 1.9, "P–S": 1.94}, "neighbours": {"N1": "1 C at 1.34 Å, 1 P at 1.65 Å (C–N–P 132°) and 1 Ni at 1.90 Å", "N2": "1 H at 1.02 Å and 2 C at 1.32 and 1.47 Å (C–N–C 124°)", "H1, H2, H3, H4, H5, H6, H7, H8, H9, H10, H11, H12, H13, H14, H16, H17, H18, H19, H20, H21 and H22": "1 C at 1.09 to 1.10 Å", "H15": "1 N at 1.02 Å, facing 1 S at 2.32 Å (N–H···S 142°)", "Ni": "2 N at 1.90 Å (180° apart) and 2 S at 2.20 Å [NiN₂S₂ square, angles 75 to 105°]", "C1, C2, C6, C7, C8 and C9": "3 H at 1.09 Å and 1 C at 1.51 to 1.52 Å", "C3": "2 N at 1.32 and 1.34 Å (127° apart) and 1 S at 1.73 Å", "C4": "1 H at 1.10 Å, 1 N at 1.47 Å and 2 C at 1.52 Å", "C5 and C10": "1 H at 1.10 Å, 1 O at 1.46 to 1.47 Å and 2 C at 1.51 to 1.52 Å", "P": "2 O at 1.58 Å, 1 N at 1.65 Å and 1 S at 1.94 Å", "O1 and O2": "1 C at 1.46 to 1.47 Å and 1 P at 1.58 Å (C–O–P 120 to 123°)", "S1": "1 C at 1.73 Å and 1 Ni at 2.20 Å (C–S–Ni 78°)", "S2": "1 P at 1.94 Å"}, "lowest_mixture_of_other_formulas": [{"formula": "CH4", "space_group": "I-43m", "share_of_atoms": 0.454, "formation_energy_eV_per_atom": -0.258, "structure_is_from": "the Materials Project"}, {"formula": "(NH4)4P2O7", "space_group": "C2/c", "share_of_atoms": 0.192, "formation_energy_eV_per_atom": -1.087, "structure_is_from": "the Materials Project"}, {"formula": "C", "share_of_atoms": 0.162}, {"formula": "(NH4)2P2S6", "space_group": "I222", "share_of_atoms": 0.089, "formation_energy_eV_per_atom": -0.406, "structure_is_from": "our own calculations"}, {"formula": "(NH4)2S", "space_group": "Fm-3m", "share_of_atoms": 0.043, "formation_energy_eV_per_atom": -0.377, "structure_is_from": "OQMD"}, {"formula": "Ni3S4", "space_group": "Fd-3m", "share_of_atoms": 0.029, "formation_energy_eV_per_atom": -0.506, "structure_is_from": "the Materials Project"}, {"formula": "NH4PO2N2H4", "space_group": "P2_1/c", "share_of_atoms": 0.029, "formation_energy_eV_per_atom": -0.828, "structure_is_from": "the Materials Project"}], "energy_above_that_mixture_meV_per_atom": 119}, "measured": ["Measured at 173 K: a = 8.817 Å, b = 9.812 Å, c = 10.791 Å, α = 103.54°, β = 107.56° and γ = 102.12° (Safin et al., Dalton transactions, 2011; COD 7015759). The relaxed volume is 5.7% smaller. In the measured cell, the relaxed fractional coordinates put every atom but H within 0.19 Å of its measured place, and every H within 0.35 Å. A measured place of H is often rough, above all where it was found with X-rays, which hardly see H and put it too near the atom that it is bonded to."], "notes_on_the_results": {"notes": ["DFT reaches this structure both by itself and after a learned potential has taken the relaxation's first steps. No distortion of lower symmetry was looked for, except any that an order of spins or orbitals brings, so the crystal may be unstable against one.", "Its volume ends 6% smaller than in the measured structure from which it began. The calculation leaves out thermal and zero-point expansion.", "Through its 2 N and 2 S, Ni shares corners with 2 P. Through its 1 N, 2 O and 1 S, P shares a corner with 1 Ni. That count leaves out C.", "The strongest bonds, judged by their lengths, form separate NiC₂₀P₂O₄N₄H₄₄S₄ groups, and the shortest contact between those is H–H at 2.35 Å. Between atoms other than H it is C–O at 3.44 Å.", "The formation energy is relative to N₂ molecules, H₂ molecules, ferromagnetic fcc Ni, graphite, black P (measured enthalpies usually start from red P or else from white P, which lies higher), O₂ molecules and orthorhombic S₈.", "No moments survive from a start with parallel spins.", "The band gap is direct, at the zone-boundary point k = (0, 0, 0.5). The conduction bands are as low at the zone-boundary point k = (0.5, 0, 0), to within 0.01 eV. Here k is in the reciprocal axes of the conventional cell.", "In our tests on crystals of molecules, so narrow a gap in r²SCAN+rVV10 was typically 40 to 50% narrower than HSE06's."]}, "run_times": {"relaxation_and_ground_state": ["The learned potential PET-OMat, first guess at the structure, which DFT may not use (79 atoms): 52 s on 4 vCPUs (AMD EPYC).", "r²SCAN+rVV10 single point, 2 runs (79 atoms, 12 k-points, spin-polarised): 14 to 42 s each on 16 vCPUs (AMD EPYC).", "r²SCAN+rVV10 relaxation, 4 runs (79 atoms): from 21 s (12 k-points, 10 steps) to 43 s (12 k-points, 14 steps) on 16 vCPUs, summing to 1.9 min.", "r²SCAN+rVV10 single point with band energies, 2 runs (79 atoms, 12 k-points): 24 s (bands at 15 k-points) and 25 s (bands at 69 k-points) on 16 vCPUs.", "Together these used 61 vCPU-minutes."]}}